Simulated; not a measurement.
{"formula": "Pd8Zn2Al", "space_group": "C2/m", "property": "Bader charges", "method": {"name": "r²SCAN, with Bader's analysis of the density", "program": "our DFT code", "known_error": "In our tests on over 100 crystals, our DFT code's and VASP's mean charges of an element differed by 0.01 e in the median, and by about 0.3 e at most, in perchlorates, where our DFT code's match a calculation with all the electrons."}, "notes": ["Sites are numbered by element in the order of the structure's list, and are given only where an element's atoms differ by 0.05 e or more.", "A Bader charge is not an oxidation state: in a salt it's usually smaller, and in an alloy it also counts how the atoms share the space.", "Our own script averages the atoms' charges, and gives any maximum of the density on a bond between two like atoms of a non-metal or metalloid to those atoms.", "Electrons between the atoms, as in an electride, count as an atom's unless the density has a maximum there."], "values": {"mean_charges_e": {"Pd": -0.36, "Zn": 0.53, "Al": 1.79}, "charges_of_unlike_sites_e": {"Pd1": -0.33, "Pd2": -0.41, "Pd3": -0.31, "Pd4": -0.38}, "mean_basin_volumes_Å3": {"Pd": 16.3, "Zn": 11.1, "Al": 7.1}}, "structure": {"cell": {"a": 13.637, "b": 4.034, "c": 6.028, "beta": 106.03}, "sites": [["Pd", "4i", 0.0979, 0, 0.457], ["Pd", "4i", 0.1763, 0, 0.9231], ["Pd", "4i", 0.3525, 0, 0.7973], ["Pd", "4i", 0.459, 0, 0.2636], ["Zn", "4i", 0.279, 0, 0.3505], ["Al", "2a", 0, 0, 0]], "relaxed_in": "r²SCAN", "starting_structure": "a calculated one from the Alexandria database"}, "ground_state": {"method": "r²SCAN", "program": "our DFT code", "energy_above_hull_meV_per_atom": 33, "magnetic_order": "none"}, "run_times": {"this_property": ["Our DFT code, r²SCAN single point with Bader charges (11 atoms, 588 k-points): 19 s on 16 vCPUs (AMD EPYC)."]}}